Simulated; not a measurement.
{"formula": "MnGaGe", "space_group": "P4/nmm", "property": "shifts of the vibrations at Γ with pressure", "method": {"name": "harmonic modes at Γ, from force constants by displacements in r²SCAN, in cells with 2% less and more volume, with the shape and atoms relaxed, in the same magnetic order", "program": "The DFT code, with our own scripts for the modes and their slopes", "known_error": "In our only test on a metal, Sb, the slope was nearly twice the measured one, while in 14 insulators without moments, half of 62 measured slopes, all under 10 cm⁻¹ per GPa, were met within 0.4."}, "notes": ["A Grüneisen parameter is −d ln ν/d ln V, and a slope is that times the frequency over the bulk modulus, both at zero pressure and 0 K.", "In our tests, two codes' Grüneisen parameters differed by up to 0.15 for lines above 170 cm⁻¹, and mostly by up to 0.4 for those from 90 to 150, and none under 90 was compared. For a line near 90 cm⁻¹ that pressure softens fast, they were −5.9 and −4.4.", "The k-points can move a metal's low modes far: in our tests a denser mesh raised one by half in one metal, and made a large imaginary one real in another.", "The remaining notes are on the crystal's structure and ground state.", "r²SCAN can give a metal moments that are too large, or that the real one lacks, and can choose the wrong order.", "r²SCAN's large moments on Mn made several metals' volumes over 5% too large in our tests."], "caution": "Some of these results are doubtful; see the notes after them.", "structure": {"origin_choice": 2, "cell": {"a": 4.055, "c": 5.904}, "sites": [["Mn", "2a", 0.75, 0.25, 0], ["Ga", "2c", 0.25, 0.25, 0.2995], ["Ge", "2c", 0.25, 0.25, 0.7227]], "relaxed_in": "r²SCAN", "starting_structure": "a calculated one from the Materials Project"}, "values": {"highest_mode_slope_cm-1_per_GPa": 4.7, "highest_mode_gruneisen_parameter": 1.41, "least_gruneisen_parameter_of_modes_from_50_cm-1": 1.2, "modes": [{"frequency_cm-1": 87, "symmetry": "Eg", "allowed_in": "Raman", "gruneisen_parameter": 1.7, "slope_cm-1_per_GPa": 2.0, "kinetic_energy_and_motion": "Ga 82%, Ge 16%"}, {"frequency_cm-1": 103, "symmetry": "Eg", "allowed_in": "Raman", "gruneisen_parameter": 3.0, "slope_cm-1_per_GPa": 4.2, "kinetic_energy_and_motion": "Ge 66%, Mn 25%; stretches Ga–Ge"}, {"frequency_cm-1": 133, "symmetry": "A1g", "allowed_in": "Raman", "gruneisen_parameter": 1.4, "slope_cm-1_per_GPa": 2.5, "kinetic_energy_and_motion": "Ga 59%, Ge 41%"}, {"frequency_cm-1": 135, "symmetry": "Eu", "allowed_in": "infrared", "gruneisen_parameter": 2.5, "slope_cm-1_per_GPa": 4.5, "kinetic_energy_and_motion": "Ga 64%, Ge 23%; stretches Ga–Ge"}, {"frequency_cm-1": 155, "symmetry": "B1g", "allowed_in": "Raman", "gruneisen_parameter": 2.4, "slope_cm-1_per_GPa": 5.0, "kinetic_energy_and_motion": "Mn 100%; stretches Mn–Ge"}, {"frequency_cm-1": 181, "symmetry": "Eu", "allowed_in": "infrared", "gruneisen_parameter": 1.2, "slope_cm-1_per_GPa": 2.9, "kinetic_energy_and_motion": "Mn 60%, Ge 40%; stretches Mn–Ge"}, {"frequency_cm-1": 221, "symmetry": "A2u", "allowed_in": "infrared", "gruneisen_parameter": 1.52, "slope_cm-1_per_GPa": 4.5, "kinetic_energy_and_motion": "Ga 64%, Mn 20%, Ge 16%"}, {"frequency_cm-1": 238, "symmetry": "A1g", "allowed_in": "Raman", "gruneisen_parameter": 1.41, "slope_cm-1_per_GPa": 4.5, "kinetic_energy_and_motion": "Ge 59%, Ga 41%; stretches Ga–Ge"}, {"frequency_cm-1": 239, "symmetry": "Eg", "allowed_in": "Raman", "gruneisen_parameter": 1.57, "slope_cm-1_per_GPa": 5.0, "kinetic_energy_and_motion": "Mn 74%, Ge 17%; stretches Mn–Ge"}, {"frequency_cm-1": 249, "symmetry": "A2u", "allowed_in": "infrared", "gruneisen_parameter": 1.41, "slope_cm-1_per_GPa": 4.7, "kinetic_energy_and_motion": "Mn 52%, Ge 47%; stretches Mn–Ge"}], "bulk_modulus_GPa": 75, "percent_change_of_axes_for_1_percent_of_volume": {"a": 0.4, "c": 0.2}}, "ground_state": {"method": "r²SCAN", "program": "dft", "energy_above_hull_meV_per_atom": 41, "magnetic_order": "antiferromagnetic"}, "notes_on_the_results": {"notes": ["If it's really a metal, free electrons largely hide the infrared lines.", "A separate calculation of its harmonic spectrum, by frozen waves, found no imaginary mode at its own wavevectors."]}, "run_times": {"this_property": ["r²SCAN relaxation in a fixed cell, 5 runs (6 atoms, 864 k-points, spin-polarised): from 16 s (1 step) to 64 s (3 steps) on 16 vCPUs (AMD EPYC), summing to 3.2 min.", "r²SCAN finite-difference Γ-point phonons with their ground state, 3 runs (6 atoms, 864 k-points, spin-polarised): 3.5 to 6.9 min each on 16 vCPUs (AMD EPYC), summing to 17 min.", "Together these used 5.4 vCPU-hours."]}}